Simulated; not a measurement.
{"material": "amorphous HfO₂", "defect": "Sn in place of Hf", "method": "These results are calculated by density functional theory, in the hybrid HSE06 unless a key names another functional. The film is modelled by 6 periodic cells, with no surface, which were chosen from 12 for a low energy and a wide gap. First the learned potential PET-MAD-S 1.6 quenched them from the melt at about 70 K/ps, with springs to keep hot anions from pairing. r²SCAN then aged each by keeping whichever of over 100 local disturbances lowered it, and r²SCAN+rVV10 relaxed it to zero stress. Plain r²SCAN then relaxed its atoms once more. Each site is a random Hf atom of a cell. The film only relaxes about the defect, and isn't melted or annealed with it, so an impurity that was there during growth may be bonded otherwise. Our plane-wave PAW DFT code relaxed each charge at fixed volume and spin, first in r²SCAN (500 eV) from distorted starts and from the neighbouring charges' structures, and then in HSE06 (450 eV) from the best of those, at Γ. Spin–orbit coupling and zero-point motion are left out. Charged cells have Kumagai and Oba's correction, and vertical levels that of Gake et al., both in our own code, with the film's dielectric constants from perturbation theory in r²SCAN, at Γ in one to three of its cells.", "known_error": "In our tests, mostly on vacancies, H and main-group guests in oxides and nitrides, a site's thermodynamic level in HSE06 moved by 0.05 eV in VASP at the same structures (root mean square), by 0.2 in a cell four times as large, and by 0.2 with 60% more starts, which moved a mean of six sites by 0.1. Most hardly moved, and a few by 1 eV or more. Those starts moved HSE06's vertical levels by 0.4 eV, and formation energies in both HSE06 and r²SCAN by 0.2, apart from two sites in Si₃N₄. Where we compared them, HSE06's gaps of such cells lay from about 1.5 eV under measured ones (SiO₂ and AlN) to about 1 over (Nb₂O₅), so whether a level near an edge is in a real film's gap isn't settled.", "check_against_measurements": "In HSE06, eleven vertical levels in amorphous oxides were 0.9 eV from measured absorption, photoemission and detrapping energies (root mean square), which misses our bar of 0.6, though an absorption also has the attraction that these leave out. The error in a change was 1.2 eV, against 2.1 for predicting none. HSE06's thermodynamic levels in two silicate glasses failed against redox potentials in melts: under 80% of pairs were in order, and changes were worse than predicting none. A melt compensates each charge and these cells don't, and the errors follow the defect's charge, by about 1 eV for each unit.", "definitions": "A level is the Fermi level at which two relaxed charges are equal in energy, whatever barrier lies between them. A vertical level keeps the atoms of its first charge, and has no attraction between electron and hole. Each method's edges are its own highest filled and lowest empty levels of the same cell with nothing added. They can be tail states, and they and the film's own traps can lie on the miscoordinated atoms that a fast quench leaves. U is the level at which a charge gains an electron less that at which it loses one. It is given only at sites where every carrier is on or beside the defect, and the spin on the Sn changes in both steps with no bond between anions made or broken, so its mean needn't be the difference of the mean levels. A carrier counts as spread if under about half of it lies in a sphere of 15 atoms' volume. So small a cell can't hold a shallow, hydrogen-like state. A state with no unpaired electron is spin-restricted. Each method has its own state of each charge, which is the lowest that it found, except that one with a spread carrier has to be 0.7 eV lower to count, and one with a carrier trapped elsewhere 0.5 eV. Charges that weren't tried can be lower, as the film itself can trap further carriers. A bond is any contact within 0.45 Å of the covalent radii's sum that no third atom bridges at over 80°. Formation energies have the Fermi level at the method's own valence edge, and exchange atoms with grey Sn and hcp Hf. They leave out what the glass itself gained, where undoing the defect shows a gain. If the Sn held all the change, its formal valence would be the charge plus 4. An atom's spin or share is that in its Voronoi cell.", "charges_tried": ["+1", "0", "−1", "−2"], "site": "1 of 6", "place_angstrom": [9.15, 10.54, 5.29], "bonds_of_the_Hf_that_was_there_in_r2scan": "O at 1.93, O at 2.08, O at 2.08, O at 2.10, O at 2.12, O at 2.20 Å", "the_host_cells_atoms_by_number_of_bonds_in_r2scan": {"Hf": {"6": 14, "7": 14, "8": 8}, "O": {"2": 1, "3": 41, "4": 29, "5": 1}}, "structure_before_relaxing_made_from_the_r2scan_host": {"lattice_angstrom": [[10.566, 0.143, -0.157], [0.142, 10.863, -0.103], [-0.16, -0.101, 11.085]], "positions_angstrom": {"Hf1": [2.83, 9.88, 4.2], "Hf2": [1.1, 7.46, 5.82], "Hf3": [1.39, 3.92, 6.67], "Hf4": [3.85, 0.9, 6.82], "Hf5": [7.63, 8.93, 0.02], "Hf6": [0.51, 0.97, 2.54], "Hf7": [5.43, 5.91, 0.82], "Hf8": [6.88, 2.79, 9.57], "Hf9": [0.2, 3.37, 9.79], "Hf10": [7.76, 5.95, 9.0], "Hf11": [4.7, 8.28, 9.58], "Hf12": [6.27, 1.46, 5.02], "Hf13": [2.4, 4.17, 1.29], "Hf14": [4.3, 10.54, 1.34], "Hf15": [9.91, 8.02, 3.05], "Hf16": [3.37, 2.3, 9.87], "Hf17": [4.66, 7.24, 6.59], "Hf18": [7.89, 0.35, 2.36], "Hf19": [9.37, 0.56, 10.02], "Hf20": [6.86, 10.21, 8.13], "Hf21": [10.09, 8.23, 8.78], "Hf22": [8.76, 3.55, 6.16], "Hf23": [6.33, 8.5, 3.11], "Hf24": [0.06, 4.59, 3.46], "Hf25": [2.98, 2.38, 4.25], "Hf26": [1.3, 10.69, 7.79], "Hf27": [5.25, 2.62, 1.64], "Hf28": [8.43, 3.65, 1.19], "Hf29": [0.07, 6.25, 0.44], "Hf30": [7.87, 7.48, 5.91], "Hf31": [2.57, 5.91, 9.0], "Hf32": [5.49, 4.24, 6.86], "Hf33": [1.37, 9.25, 11.39], "Hf34": [6.95, 5.21, 3.91], "Hf35": [3.57, 5.76, 3.68], "O36": [3.37, 9.23, 10.92], "O37": [9.57, 8.49, 5.09], "O38": [4.22, 0.54, 4.81], "O39": [8.63, 4.25, 3.15], "O40": [2.27, 2.12, 6.36], "O41": [9.65, 5.28, 9.69], "O42": [1.65, 5.54, 2.61], "O43": [7.63, 1.1, 8.89], "O44": [7.4, 4.0, 7.93], "O45": [3.64, 5.94, 1.58], "O46": [0.39, 12.24, 8.94], "O47": [6.81, 3.52, 5.24], "O48": [5.11, 5.43, 5.17], "O49": [10.19, 3.73, 7.6], "O50": [8.99, 2.66, 10.37], "O51": [10.46, 3.65, 5.08], "O52": [4.62, 2.68, 5.79], "O53": [3.1, 7.26, 5.18], "O54": [4.35, 1.15, 11.2], "O55": [5.33, 8.9, 7.7], "O56": [0.48, 11.11, 0.58], "O57": [2.15, -0.59, 2.12], "O58": [1.9, 2.61, -0.04], "O59": [2.14, 3.74, 8.69], "O60": [1.23, 8.68, 4.12], "O61": [7.28, 10.46, 4.15], "O62": [7.04, 4.73, 10.56], "O63": [3.84, 1.41, 2.5], "O64": [6.16, 7.8, 1.01], "O65": [2.97, 0.69, 8.67], "O66": [1.38, 2.88, 2.81], "O67": [6.01, 9.84, 10.01], "O68": [10.43, 4.32, 0.96], "O69": [8.49, 10.78, 0.35], "O70": [8.93, 7.05, 7.67], "O71": [0.64, 8.7, 7.35], "O72": [0.51, 8.13, 1.46], "O73": [8.61, 9.6, 9.19], "O74": [5.5, 6.5, 3.01], "O75": [8.98, 7.48, 10.52], "O76": [10.68, 6.4, 4.44], "O77": [6.57, 1.85, 3.04], "O78": [4.28, 3.85, 0.23], "O79": [2.4, 4.37, 4.91], "O80": [1.57, 5.08, 10.73], "O81": [3.95, 5.31, 7.51], "O82": [3.97, 3.81, 2.96], "O83": [7.83, 7.12, 3.82], "O84": [8.25, 5.44, 5.61], "O85": [5.99, 8.08, 5.23], "O86": [9.84, 10.76, 3.3], "O87": [0.06, 11.17, 6.43], "O88": [6.11, -0.6, 1.78], "O89": [9.62, 6.34, 2.04], "O90": [6.39, 6.3, 7.3], "O91": [4.21, 6.37, 10.19], "O92": [3.28, 7.69, 8.19], "O93": [6.61, 7.43, 9.67], "O94": [6.91, 2.36, 0.45], "O95": [5.85, 0.65, 6.95], "O96": [9.22, 1.97, 2.02], "O97": [1.09, 7.4, 10.07], "O98": [8.2, 1.56, 5.74], "O99": [6.47, 4.42, 1.95], "O100": [8.0, 9.49, 6.66], "O101": [0.52, 9.84, 9.56], "O102": [8.29, 8.94, 2.13], "O103": [1.32, 5.94, 7.26], "O104": [1.69, 0.76, 4.18], "O105": [2.78, 10.13, 6.31], "O106": [4.37, 9.18, 3.05], "O107": [5.03, 2.86, 8.65], "Sn108": [9.15, 10.54, 5.29]}}, "gap_in_hse06_ev": 5.63, "gap_in_r2scan_ev": 4.49, "levels": [{"charges": "+1/0", "above_valence_edge_in_hse06_ev": 1.09, "below_conduction_edge_in_hse06_ev": 4.54, "above_valence_edge_in_r2scan_ev": 0.43, "notes_on_hse06": ["Here a carrier lies mainly on the film's atoms beyond the defect's first neighbours at charge +1, in a trap that the film has anyway or that the defect made."]}, {"charges": "0/−1", "above_valence_edge_in_hse06_ev": 5.05, "below_conduction_edge_in_hse06_ev": 0.59, "above_valence_edge_in_r2scan_ev": 4.2}, {"charges": "−1/−2", "above_valence_edge_in_hse06_ev": 2.89, "below_conduction_edge_in_hse06_ev": 2.74, "above_valence_edge_in_r2scan_ev": 2.07}, {"charges": "0/−2", "above_valence_edge_in_hse06_ev": 3.97, "below_conduction_edge_in_hse06_ev": 1.66, "above_valence_edge_in_r2scan_ev": 3.14}], "vertical_levels": [{"from_charge": "−1", "to_charge": "0", "above_valence_edge_in_hse06_ev": 3.25, "below_conduction_edge_in_hse06_ev": 2.38}, {"from_charge": "−1", "to_charge": "−2", "above_valence_edge_in_hse06_ev": 5.37, "below_conduction_edge_in_hse06_ev": 0.27}, {"from_charge": "−2", "to_charge": "−1", "above_valence_edge_in_hse06_ev": 1.56, "below_conduction_edge_in_hse06_ev": 4.08}], "u_by_charge_in_hse06_ev": {"−1": -2.15}, "states_in_hse06": [{"charge": "+1", "unpaired_electrons": 1, "carriers": "some trapped elsewhere in the film", "lowest_of_the_charges_tried_at_fermi_levels": "below 1.09 eV", "formation_energy_in_r2scan_ev": 5.46, "correction_included_in_hse06_ev": -0.05, "bonds_of_the_added_Sn": "O at 1.93, O at 2.06, O at 2.06, O at 2.07, O at 2.12, O at 2.14 Å", "atoms_with_most_spin": [{"atom": "O45", "spin": 0.54, "from_the_added_atom_angstrom": 7.6, "bonds": "Hf at 2.06, Hf at 2.10, Hf at 2.69 Å"}, {"atom": "O74", "spin": 0.42, "from_the_added_atom_angstrom": 5.8, "bonds": "Hf at 2.08, Hf at 2.18, Hf at 2.19 Å"}], "other_minima": [{"uncorrected_energy_over_this_in_hse06_ev": 0.58, "unpaired_electrons": 1, "carriers": "on or beside the defect"}], "unpaired_electrons_tried_in_either_method": [1], "starts": {"HSE06": 3, "r²SCAN": 8}, "largest_force_ev_per_angstrom": 0.029, "relaxed_positions_of_atoms_that_moved_over_0.15_angstrom": {"Hf7": [5.62, 5.94, 0.51], "O45": [3.98, 6.19, 1.74], "O64": [6.32, 7.69, 1.19], "O74": [5.4, 6.56, 3.2], "O91": [4.05, 6.41, 10.25], "O93": [6.42, 7.18, 9.89]}}, {"charge": "0", "unpaired_electrons": 0, "lowest_of_the_charges_tried_at_fermi_levels": "above 1.09 eV and below 3.97 eV", "formation_energy_in_r2scan_ev": 5.89, "bonds_of_the_added_Sn": "O at 1.93, O at 2.05, O at 2.06, O at 2.07, O at 2.12, O at 2.13 Å", "unpaired_electrons_tried_in_either_method": [0], "starts": {"HSE06": 1, "r²SCAN": 9}, "largest_force_ev_per_angstrom": 0.04}, {"charge": "−1", "unpaired_electrons": 1, "carriers": "on or beside the defect", "formation_energy_in_r2scan_ev": 10.09, "correction_included_in_hse06_ev": 0.2, "bonds_of_the_added_Sn": "O at 1.98, O at 2.11, O at 2.13, O at 2.19, O at 2.39 Å", "atoms_with_most_spin": [{"atom": "Sn108", "spin": 0.39}, {"atom": "O86", "spin": 0.12, "from_the_added_atom_angstrom": 2.5, "bonds": "Hf at 2.03, Hf at 2.10, Hf at 2.43 Å"}, {"atom": "O87", "spin": 0.1, "from_the_added_atom_angstrom": 2.0, "bonds": "Hf at 1.87, Sn at 1.98 Å"}], "unpaired_electrons_tried_in_either_method": [1], "starts": {"HSE06": 1, "r²SCAN": 10}, "largest_force_ev_per_angstrom": 0.033, "relaxed_positions_of_atoms_that_moved_over_0.15_angstrom": {"O86": [9.94, 10.54, 2.95], "O87": [-0.03, 11.3, 6.73]}}, {"charge": "−2", "unpaired_electrons": 0, "carriers": "on or beside the defect", "lowest_of_the_charges_tried_at_fermi_levels": "above 3.97 eV", "formation_energy_in_r2scan_ev": 12.16, "correction_included_in_hse06_ev": 0.47, "bonds_of_the_added_Sn": "O at 2.09, O at 2.11, O at 2.13 Å", "unpaired_electrons_tried_in_either_method": [0, 2], "starts": {"HSE06": 1, "r²SCAN": 32}, "largest_force_ev_per_angstrom": 0.037, "relaxed_positions_of_atoms_that_moved_over_0.15_angstrom": {"Hf3": [1.27, 4.06, 6.64], "Hf6": [0.53, 1.01, 2.39], "Hf8": [6.66, 2.71, 9.55], "Hf9": [0.2, 3.54, 9.89], "Hf15": [9.98, 8.41, 3.03], "Hf16": [3.0, 2.15, 9.8], "Hf19": [9.43, 0.59, 9.83], "Hf29": [0.07, 6.36, 0.58], "O37": [9.71, 7.99, 5.03], "O40": [2.2, 2.11, 6.51], "O41": [9.65, 5.44, 9.69], "O42": [1.68, 5.49, 2.83], "O43": [7.48, 1.06, 8.97], "O44": [7.27, 3.9, 7.92], "O45": [3.54, 6.06, 1.64], "O46": [1.06, 12.42, 9.15], "O51": [10.4, 3.39, 5.09], "O54": [4.18, 1.2, 11.19], "O56": [0.55, 11.17, 0.43], "O58": [1.82, 2.74, 0.18], "O61": [7.18, 10.42, 4.0], "O65": [3.09, 0.43, 8.68], "O68": [10.26, 4.47, 0.93], "O72": [0.65, 8.19, 1.49], "O75": [9.1, 7.64, 10.69], "O76": [11.05, 5.76, 5.08], "O79": [2.6, 4.25, 5.05], "O86": [9.98, 10.59, 2.83], "O87": [-0.62, 11.28, 7.77], "O89": [9.9, 6.52, 2.38], "O103": [1.3, 6.04, 7.52], "O107": [4.84, 2.7, 8.61], "Sn108": [9.48, 10.67, 5.68]}}]}